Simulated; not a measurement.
{"formula": "Ag3MgCl8", "space_group": "C2/m", "property": "plasma frequency and Fermi velocity", "method": {"name": "r²SCAN+rVV10", "program": "The DFT code and BoltzTraP2 26.3.1", "known_error": "In our tests on 28 metals, its plasma frequencies missed the measured ones by 13% in the median and were mostly too high, most of all in the magnets Fe and FeSn, at 1.7 and 2.6 times the measured."}, "notes": ["BoltzTraP2 interpolated the bands from 295 irreducible k-points. The sums over the Fermi surface are at 300 K, without spin–orbit coupling. The plasma frequency is Drude's, unscreened. All electrons are taken to have one mean free path λ, which isn't calculated. Correlations that make electrons heavier are left out.", "These are the figures of the magnetic order that is given, and can change much with that order.", "The remaining notes are on the crystal's structure and ground state.", "Without a U, r²SCAN+rVV10 can turn an insulating oxide or halide with moments into a metal.", "r²SCAN+rVV10 can give a metal moments that are too large, or that the real one lacks, and can choose the wrong order."], "caution": "Some of these results are doubtful; see the notes after them.", "values": {"plasma_frequency_eV": 0.62, "rms_fermi_velocity_1e5_m_per_s": 0.89, "resistivity_times_mean_free_path_1e-16_ohm_m2": 128, "lowest_plasma_frequency_eV": 0.13, "highest_plasma_frequency_eV": 1.03, "resistivity_times_mean_free_path_along_best_axis_1e-16_ohm_m2": 50.0, "resistivity_times_mean_free_path_along_worst_axis_1e-16_ohm_m2": null}, "structure": {"cell": {"a": 12.877, "b": 7.132, "c": 6.897, "beta": 117.91}, "sites": [["Ag", "2a", 0, 0, 0], ["Ag", "4f", 0.25, 0.25, 0.5], ["Mg", "2b", 0, 0.5, 0], ["Cl", "4i", 0.2636, 0, 0.2693], ["Cl", "4i", 0.2708, 0, 0.774], ["Cl", "8j", 0.0096, 0.2481, 0.764]], "relaxed_in": "r²SCAN+rVV10", "starting_structure": "a calculated one from the Alexandria database"}, "ground_state": {"method": "r²SCAN+rVV10", "program": "dft", "energy_above_hull_meV_per_atom": 21, "magnetic_order": "antiferromagnetic"}, "notes_on_the_results": {"notes": ["The plasma frequency is 1.03 eV along b, 0.29 at 3° from c and 0.13 at 3° from the normal to the bc plane, with a root mean square of 0.62. On their own k-mesh, these sums have 0.44 states per eV and atom at the Fermi level.", "The resistivity times λ is 50.0 × 10⁻¹⁶ Ω m² along b, 354 at 3° from c and 1700 at 3° from the normal to the bc plane, with a harmonic mean of 128. A product of over 999 isn't given as a value, since it is only rough, and the k-mesh's noise can make it far too low.", "A plasma frequency under 0.2 eV may be mostly the k-mesh's noise.", "Its free electrons move almost only along one direction. Such a metal often opens a gap by a Peierls distortion, which needs a larger cell or less symmetry than the relaxation allows."]}, "run_times": {"this_property": ["r²SCAN+rVV10 single point with band energies, 7 runs (24 atoms, 192 k-points, spin-polarised): from 1.7 min (bands at 46 k-points) to 2.8 min (bands at 295 k-points) on 16 vCPUs (Intel Xeon), summing to 17 min.", "BoltzTraP2, band interpolation and Boltzmann transport, 3 runs (24 atoms): from 3 s (10 bands, 46 irreducible k-points) to 4 s (12 bands, 295 irreducible k-points) on 4 vCPUs (Intel Xeon), summing to 11 s.", "Together these used 4.5 vCPU-hours."]}}